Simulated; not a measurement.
{"formula": "KZn2(BO3)Br2", "space_group": "R32", "property": "relaxed structure and formation energy", "method": {"name": "r²SCAN", "program": "dft", "known_error": "On oxides and halides in our tests, it missed measured formation enthalpies by 0.07 eV per atom and volumes by 1% on average. Its competing phases and elements may have used one too. Put on one zero, their energies agreed within 0.13 meV per atom in nine of ten, but about one magnetic run in fifty ended in another state."}, "notes": ["A learned potential took the relaxation's first steps, and DFT finished it. No distortion of lower symmetry was looked for, except any that an order of spins or orbitals brings, so the crystal may be unstable against one.", "The hull is built from a list of measured and predicted phases of these elements, in the same method. Most of those were relaxed by a learned potential and then loosely by DFT, which in a few left the potential's cell as it was.", "Our list of phases has no other structure of this formula, so none was compared.", "The gap in r²SCAN is typically 20 to 30% too narrow, by our tests."], "values": {"formation_energy_eV_per_atom": -1.925, "energy_above_hull_meV_per_atom": 0, "cohesive_energy_eV_per_atom": 4.28, "band_gap_eV": 4.3, "gap_is_direct": false, "least_direct_gap_eV": 4.52, "density_g_per_cm3": 3.19, "volume_Å3_per_atom": 22.45, "magnetic_order": "none", "dimensions_of_bonding": 3, "is_polar": false, "nearest_neighbours_Å": {"B–O": 1.37, "Zn–O": 1.95, "Zn–Br": 2.4, "K–Br": 3.29}, "neighbours": {"K": "6 Br at 3.29 Å [KBr₆ octahedron, angles 82 to 98°]", "Zn": "3 O at 1.95 Å and 1 Br at 2.40 Å [ZnO₃Br tetrahedron]", "B": "3 O at 1.37 Å", "O": "1 B at 1.37 Å and 2 Zn at 1.95 Å", "Br": "1 Zn at 2.40 Å and 3 K at 3.29 Å"}, "shortest_distances_of_other_pairs_Å": {"Zn–Zn": 3.2}, "lowest_mixture_of_other_formulas": [{"formula": "Zn4B6O13", "space_group": "I-43m", "share_of_atoms": 0.426, "formation_energy_eV_per_atom": -2.308, "structure_is_from": "the Materials Project"}, {"formula": "K2ZnBr4", "space_group": "P2_1", "share_of_atoms": 0.389, "formation_energy_eV_per_atom": -1.617, "structure_is_from": "the Materials Project"}, {"formula": "ZnO", "space_group": "P6_3mc", "share_of_atoms": 0.185, "formation_energy_eV_per_atom": -1.636, "structure_is_from": "the Materials Project"}], "energy_above_that_mixture_meV_per_atom": -10}, "measured": ["Measured: optical gap 6.01 eV (UV absorption edge).", "Measured: optical gap 5.93 eV (UV absorption)."], "structure": {"cell": {"a": 4.967, "c": 28.367}, "sites": [["K", "3a", 0, 0, 0], ["Zn", "6c", 0, 0, 0.1917], ["B", "3b", 0, 0, 0.5], ["O", "9e", 0.7234, 0, 0.5], ["Br", "6c", 0, 0, 0.2763]], "relaxed_in": "r²SCAN", "before_relaxation": {"source": "a calculated one from the Open Quantum Materials Database", "space_group": "R32", "cell": {"a": 4.992, "c": 27.843}, "sites": [["K", "3a", 0, 0, 0], ["Zn", "6c", 0, 0, 0.1936], ["B", "3b", 0, 0, 0.5], ["O", "9e", 0.7238, 0, 0.5], ["Br", "6c", 0, 0, 0.2793]]}}, "notes_on_the_results": {"notes": ["Through its 3 O and 1 Br, Zn shares corners with 3 Zn (Zn–O–Zn 111°) and 3 B. Through its 3 O, B shares corners with 6 Zn. That count leaves out K.", "The formation energy is relative to bcc K, hcp Zn, α-rhombohedral B, O₂ molecules and solid Br₂.", "The relaxed crystal is itself among the listed phases, one from our own calculations.", "No moments survive from a start with parallel spins.", "The band gap is indirect, from a point near k = (0.33, 0.33, 0.5) to Γ. The least direct gap lies at Γ. Here k is in the reciprocal axes of the conventional cell."]}, "run_times": {"relaxation_and_ground_state": ["r²SCAN single point, 2 runs (9 atoms): 8 s (49 k-points, spin-polarised) and 11 s (242 k-points) on 4 vCPUs (Intel Xeon 6975P-C).", "r²SCAN relaxation (9 atoms, 49 k-points, 5 steps): 10 s on 4 vCPUs (Intel Xeon 6975P-C).", "r²SCAN single point with band energies, 2 runs (9 atoms, 49 k-points): 6 s (bands at 14 k-points) and 17 s (bands at 57 k-points) on 4 vCPUs (Intel Xeon).", "Together these used 3.5 vCPU-minutes."]}}